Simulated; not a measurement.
{"material": "amorphous Si₅₆N₄₄ at 2.608 g/cm³", "family": "covalent amorphous films", "design": {"base": "Si", "second": "N", "second_percent": 44, "third": null, "third_percent": 0, "fourth": null, "fourth_percent": 0, "packing": 93}, "nominal_atomic_percent": {"N": 44.0, "Si": 56.0}, "method": "One cell of this glass, which learned potentials quenched from the melt and DFT then relaxed. One cell's values scatter about the glass's. Springs hindered gas molecules from forming while it was hot, and where there is Si they also hinder any O from bonding to C or H. The density is an input. So fast a quench leaves far more dangling bonds than a real film has, and the composition may really crystallise or unmix. VASP then calculated the cells in r²SCAN+rVV10 at one k-point, without spin. A learned potential proposes how the ions follow a strain or a field, and directions in which it slides are pinned. That can leave one cell's modulus a fifth too high. The moduli are Voigt's averages, an upper bound. Neighbours are counted within 0.4 Å of the sum of their covalent radii but not across four-membered rings, and their means are over the atoms other than hydrogen. The mean bond length averages each kind of bond's median, and leaves out bonds to hydrogen. The formation energy is from the elements' crystals and molecules, with no correction. The electrons' responses are plain r²SCAN's. The spectrum is of independent electrons on a finer mesh, with the empty bands raised by HSE06's shift. The index is at 633 nm, from ε∞ in a finite field, with that spectrum's dispersion.", "check_against_measurements": {"summary": "Against measurements on deposited films, at their measured densities, this method's mean error, and its root-mean-square error in a change, were: Young's modulus 15% high and 31% (9 cases, and 4 with no value); index 31% high and 76% (10 cases, and 7 with no value); dielectric constant κ 4% low and 23% (13 cases, and 1 with no value). Over amorphous materials of all sorts, they were 1% high and 2% for 50 bond lengths, and 1% high and 13% for 53 coordination numbers. The index did no better than predicting no change. No formation energy or thermal conductivity was compared.", "properties": {"Young's modulus": {"bar": "missed, with an error in a change of 31%, against a bar of 22% and 143% for predicting no change", "least_change_taken_as_resolved": "37%"}, "dielectric constant κ": {"bar": "missed, with an error in a change of 23%, against a bar of 15% and 40% for predicting no change", "least_change_taken_as_resolved": "27%"}, "mean bond length": {"bar": "missed, with an error in a change of 2.7% among films, against a bar of 2% and 22% for predicting no change", "least_change_taken_as_resolved": "4%"}, "mean coordination number": {"bar": "missed, with an error in a change of 13% (15% among films), against a bar of 10% and 69% for predicting no change", "least_change_taken_as_resolved": "17%"}}, "failed": {"refractive index": "an error in a change of 76%, against a bar of 3.5% and 18% for predicting no change"}}, "atoms_in_the_cell": {"N": 44, "Si": 56}, "density_g_per_cm3": 2.608, "youngs_modulus_gpa": 165.661, "mean_coordination": 3.52, "mean_bond_length_angstrom": 1.928, "formation_energy_ev_per_atom": -0.659, "pressure_gpa": -6.963, "static_dielectric_constant": 12.085, "refractive_index": 2.619, "bulk_modulus_gpa": 105.833, "shear_modulus_gpa": 66.846, "electronic_dielectric_constant": 7.906, "hse06_gap_between_levels_at_gamma_ev": 1.184, "failures": [], "structure_from_the_learned_potential": {"cubic_cell_side_angstrom": 11.17, "positions_angstrom": {"N": [[9.063, 9.075, 5.748], [4.585, 7.434, 5.222], [0.359, 3.543, 2.916], [6.885, 10.619, 6.606], [9.623, 3.503, 7.101], [1.74, 1.167, 3.889], [8.306, 2.303, 0.285], [0.24, 10.412, 5.59], [4.872, 1.353, 0.279], [7.002, 4.97, 7.447], [5.459, 4.686, 5.171], [2.944, 1.432, 9.39], [0.418, 1.499, 8.234], [4.679, 1.987, 4.674], [3.165, 7.482, 9.558], [6.414, 6.298, 2.993], [8.546, 4.095, 9.497], [6.932, 8.898, 3.987], [10.087, 9.765, 8.347], [3.745, 5.724, 3.209], [4.731, 9.074, 7.773], [4.801, 4.217, 1.284], [4.272, 10.006, 10.266], [9.378, 6.18, 7.973], [4.629, 3.16, 7.228], [8.061, 7.774, 1.254], [6.797, 3.514, 3.051], [7.267, 2.197, 7.726], [6.871, 7.716, 6.805], [5.902, 3.254, 9.901], [5.941, 10.106, 1.388], [7.223, 5.083, 0.577], [5.286, 0.655, 8.606], [0.187, 2.106, 5.497], [9.32, 0.715, 6.67], [2.434, 4.588, 9.072], [7.752, 6.804, 9.671], [2.558, 1.072, 6.526], [7.427, 2.158, 5.031], [7.003, 9.871, 9.588], [4.542, 6.106, 7.593], [2.438, 3.71, 4.993], [5.538, 7.675, 0.012], [1.974, 10.071, 8.547]], "Si": [[4.292, 0.546, 10.022], [1.984, 0.678, 8.164], [1.327, 7.282, 6.995], [11.137, 9.678, 3.928], [5.691, 2.302, 8.378], [5.795, 9.384, 10.927], [4.666, 0.705, 3.491], [4.661, 3.091, 11.157], [7.449, 3.659, 10.69], [9.505, 1.271, 10.682], [6.005, 3.118, 4.544], [8.234, 1.309, 1.769], [0.498, 8.992, 8.682], [3.445, 9.129, 8.976], [9.968, 10.275, 6.633], [2.775, 7.511, 5.139], [5.123, 6.11, 4.183], [3.527, 2.488, 5.927], [2.983, 6.138, 8.408], [8.335, 2.785, 3.615], [7.678, 1.106, 6.425], [0.659, 4.64, 9.138], [5.915, 0.717, 1.522], [1.047, 4.976, 2.053], [9.702, 7.907, 4.513], [8.818, 10.088, 9.734], [11.076, 6.051, 5.208], [9.362, 8.886, 0.596], [2.07, 8.685, 1.04], [3.437, 5.304, 1.537], [9.158, 5.726, 9.678], [5.115, 7.619, 6.878], [1.303, 11.009, 0.76], [2.092, 8.984, 3.344], [10.463, 5.062, 7.2], [1.205, 0.687, 5.434], [1.149, 2.772, 4.226], [5.363, 4.734, 6.904], [5.839, 9.883, 3.126], [10.154, 10.777, 1.809], [10.466, 2.02, 6.917], [0.233, 2.4, 9.78], [11.085, 5.725, 11.067], [2.321, 5.374, 4.246], [10.124, 4.509, 3.504], [6.342, 4.789, 2.019], [6.003, 10.329, 8.118], [7.703, 7.551, 2.998], [7.376, 9.098, 5.789], [7.668, 6.552, 7.88], [7.075, 6.809, 0.071], [8.106, 3.692, 7.879], [0.238, 8.007, 10.925], [2.598, 3.062, 10.036], [2.516, 0.1, 2.795], [3.776, 7.294, 0.069]]}}, "structure_relaxed_by_dft": {"cubic_cell_side_angstrom": 11.17, "positions_angstrom": {"N": [[9.056, 9.067, 5.777], [4.597, 7.457, 5.232], [0.428, 3.517, 2.907], [6.881, 10.629, 6.614], [9.605, 3.506, 7.052], [1.781, 1.141, 3.915], [8.347, 2.333, 0.293], [0.235, 10.395, 5.605], [4.864, 1.376, 0.287], [7.002, 4.973, 7.432], [5.459, 4.683, 5.169], [2.961, 1.425, 9.38], [0.434, 1.493, 8.213], [4.679, 1.982, 4.67], [3.192, 7.481, 9.578], [6.38, 6.313, 2.987], [8.534, 4.092, 9.481], [6.911, 8.915, 3.997], [10.093, 9.754, 8.373], [3.697, 5.699, 3.255], [4.746, 9.081, 7.792], [4.758, 4.236, 1.286], [4.294, 10.008, 10.276], [9.357, 6.179, 7.958], [4.64, 3.152, 7.227], [8.061, 7.777, 1.265], [6.789, 3.518, 3.041], [7.265, 2.199, 7.718], [6.874, 7.725, 6.814], [5.902, 3.256, 9.91], [5.942, 10.123, 1.402], [7.208, 5.085, 0.58], [5.313, 0.657, 8.639], [0.197, 2.077, 5.488], [9.324, 0.71, 6.682], [2.441, 4.575, 9.015], [7.741, 6.789, 9.675], [2.578, 1.042, 6.538], [7.434, 2.155, 5.013], [7.021, 9.862, 9.602], [4.553, 6.108, 7.598], [2.444, 3.69, 5.038], [5.529, 7.678, 0.038], [1.98, 10.053, 8.557]], "Si": [[4.294, 0.546, 10.036], [1.994, 0.656, 8.167], [1.329, 7.257, 7.032], [11.1, 9.645, 3.943], [5.7, 2.303, 8.386], [5.811, 9.386, 10.941], [4.659, 0.733, 3.46], [4.64, 3.11, 11.144], [7.456, 3.664, 10.689], [9.52, 1.342, 10.607], [6.006, 3.116, 4.543], [8.262, 1.299, 1.744], [0.507, 8.953, 8.694], [3.456, 9.133, 8.99], [9.966, 10.265, 6.661], [2.788, 7.532, 5.189], [5.099, 6.112, 4.193], [3.525, 2.481, 5.941], [2.998, 6.147, 8.421], [8.332, 2.785, 3.587], [7.687, 1.11, 6.421], [0.661, 4.667, 9.009], [5.933, 0.741, 1.508], [0.958, 4.932, 1.928], [9.678, 7.894, 4.539], [8.846, 10.072, 9.758], [11.064, 6.068, 5.201], [9.393, 8.853, 0.61], [2.033, 8.753, 1.04], [3.4, 5.348, 1.576], [9.157, 5.718, 9.657], [5.123, 7.629, 6.888], [1.257, 11.072, 0.715], [2.056, 8.969, 3.358], [10.439, 5.077, 7.151], [1.222, 0.653, 5.451], [1.177, 2.745, 4.239], [5.367, 4.731, 6.902], [5.817, 9.898, 3.14], [10.193, 10.737, 1.859], [10.469, 2.022, 6.906], [0.243, 2.454, 9.716], [11.075, 5.666, 10.96], [2.324, 5.386, 4.383], [10.201, 4.52, 3.473], [6.31, 4.794, 2.011], [6.015, 10.332, 8.137], [7.689, 7.559, 3.014], [7.372, 9.11, 5.804], [7.658, 6.555, 7.884], [7.068, 6.808, 0.076], [8.106, 3.693, 7.858], [0.25, 7.95, 10.932], [2.584, 3.057, 10.008], [2.48, 0.08, 2.766], [3.75, 7.337, 0.11]]}}, "run_times": ["melt and quenches on learned NEPs in LAMMPS, and an anneal on PET-MAD-S 1.6, 6 runs (100 atoms): 4,778 to 4,847 s each on 4 vCPUs (AMD EPYC).", "r²SCAN+rVV10 relaxation in VASP, 6 runs (100 atoms): 322 to 794 s each on 16 vCPUs (AMD EPYC, Intel Xeon).", "r²SCAN response to a field in VASP, 4 runs (100 atoms): 1,231 to 2,166 s each on 16 vCPUs (AMD EPYC).", "r²SCAN+rVV10 force constants in VASP, 4 runs (100 atoms): 595 to 684 s each on 16 vCPUs (AMD EPYC).", "r²SCAN+rVV10 elastic constants in VASP, 6 runs (100 atoms): 564 to 804 s each on 16 vCPUs (AMD EPYC, Intel Xeon).", "HSE06 levels in VASP, 4 runs (100 atoms): 92 to 144 s each on 16 vCPUs (AMD EPYC).", "r²SCAN optical spectrum in VASP, 4 runs (100 atoms): 347 to 556 s each on 16 vCPUs (AMD EPYC).", "r²SCAN response to a field in VASP (again, by damped steps, as the Born charges had missed their sum rule) (100 atoms): 2,436 s on 16 vCPUs (Intel Xeon)."]}